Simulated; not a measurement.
{"formula": "Ba2MgMoO6", "space_group": "Fm-3m", "property": "point defect", "of": {"defect": "Mg on Ba's site"}, "method": {"name": "r²SCAN supercell at one k-point, searched from several starting structures in PBEsol, relaxed in VASP, given its energies by single points in our DFT code, corrected for its size, and set against HSE06's band edges", "program": "VASP 6.6.1 for the supercells' structures, with our DFT code for their energies, our DFT code for the band edges and the permittivity, and pydefect 0.10.1 for the correction", "known_error": "This sort of defect wasn't checked systematically, but donors' levels deeper than 0.1 eV were 0.4 eV from measured ones on average, and anion vacancies' 0.6 eV; formation energies were 0.5 eV off for Schottky and Frenkel pairs, nearly all in halides, and a like calculation of neutral oxygen vacancies was 0.8 eV off. All those tests but the oxygen vacancies' had VASP's energies for the supercells, and not our DFT code's. The cells weren't relaxed again in our DFT code, which would usually change the energies only slightly."}, "notes": ["O₂ is taken as no richer than at 1000 K and 1 bar, and all else is at 0 K.", "The remaining notes are on the crystal's structure and ground state.", "The gap in r²SCAN is typically 20 to 30% too narrow, by our tests."], "caution": "Some of these results are doubtful; see the notes after them.", "values": {"host_band_gap_eV": 3.46, "stable_charges": [0], "further_charges_may_be_stable": true, "transition_levels": [], "formation_energy_with_fermi_level_at_valence_band_top_eV": {"0": 2.59, "-1": 6.29}, "formation_energy_with_fermi_level_in_mid_gap_eV": 2.59, "growth_for_these_energies": {"favours_the_defect": "most", "chemical_potentials_from_elements_at_0_K_eV": {"Mg": -2.56, "Ba": -3.01}, "in_equilibrium_with": ["solid MgO from the Materials Project", "solid BaMoO₄ from the Materials Project"]}, "opposite_growth": {"chemical_potentials_from_elements_at_0_K_eV": {"Mg": -2.68, "Ba": -1.87}, "in_equilibrium_with": ["solid Ba₂MoO₅ (structure by analogy)", "solid BaO from the Materials Project"], "adds_to_formation_energy_eV": 1.27}}, "structure": {"cell": {"a": 8.098}, "sites": [["Ba", "8c", 0.25, 0.25, 0.25], ["Mg", "4a", 0, 0, 0], ["Mo", "4b", 0.5, 0.5, 0.5], ["O", "24e", 0.2618, 0, 0]], "relaxed_in": "r²SCAN", "starting_structure": "a calculated one from the Materials Cloud three-dimensional crystals database, as copied in the data set Massive Atomic Diversity"}, "ground_state": {"method": "r²SCAN", "program": "our DFT code", "energy_above_hull_meV_per_atom": 0, "magnetic_order": "none"}, "notes_on_the_results": {"notes": ["Charges from +2 to −2 were calculated, in a supercell of 60 atoms whose images lie 9.9 Å apart. There, at one mean-value k-point, away from Γ, VASP relaxed 18 defect structures with PBEsol, and then, with r²SCAN, the best at each charge that the defect held. A relaxation stops, often at its first step in the second functional, once it is predicted to gain under 4 meV more in the first or 8 meV in the second, and that gain is counted. One that runs out of steps may have up to 50 meV left. The size correction (after Kumagai and Oba) uses a static permittivity of 23.", "Aligned by the mean electrostatic potential, HSE06's valence-band top lies 0.75 eV below r²SCAN's, and its conduction-band bottom 0.24 eV above r²SCAN's, whose gap is 2.47 eV with the supercell's settings. Unless it is said below, a deep level stays put while those edges move, so its depth changes by that edge's shift.", "The formation energies and levels are from single points in our DFT code with r²SCAN, at the same k-point, on the structures that VASP relaxed: the perfect cell's and the defect's at charges of +2, +1, 0 and −1, and also as the trapped hole distorts it. The elements' energies are our DFT code's too, as the chemical potentials are. The structures, the spins, the orbitals that decide which states count and the relaxation that follows a capture are VASP's. So are r²SCAN's own gap and band edges above, and the energy by which the perfect crystal traps a carrier, which therefore compares only roughly with the energies here.", "No negative state was found to be stable in the gap (though the crossing (0/−1) lies only 0.24 eV inside the conduction band).", "At a charge of 0, it has 4 O at 2.06 Å, where Ba had 12 O at 2.86 Å (of which 8 O are now 3.10 to 3.78 Å away), and lies 1.1 Å off the site. At a charge of +2, it has 7 O at 2.12 to 2.98 Å, where Ba had 12 O at 2.86 Å (of which 5 O are now 3.09 to 3.61 Å away), and lies 0.8 Å off the site, and one O atom has moved 1.6 Å towards the defect's site, and two O have formed a bond of 1.49 Å. At a charge of +1 the defect has the localised hole. 72% of its orbital is on one O, with 16% in all on two more O nearby. The first O's bond to Mo, of 1.99 Å, lengthens by 0.12 Å, its 2 bonds to Mg, of 2.06 to 2.11 Å, change by between −0.03 and +1.68 Å, and its 3 bonds to Ba, of 2.85 to 3.04 Å, shorten by between 0.04 and 0.16 Å. The O moves 0.47 Å relative to those neighbours.", "The following capture's numbers are only for information, and aren't settled, since the energy of one of its two charges isn't. At a charge of +1 the defect can capture an electron from the conduction-band bottom, which frees 2.84 eV. The atoms then move, and give 1.17 eV to phonons, so the emission peaks at 1.67 eV. Of that relaxation, 0.35 eV is the correction for the cell's size, mostly for the ions' polarisation beyond it. The motion and its forces are only those within the cell. By the forces that set off that motion, the phonons' mean energy is 48 meV, and so the Huang–Rhys factor is 24. That makes the band 0.56 eV wide at half its height in the cold, and 0.65 eV at 300 K. The two states' parabolas cross 0.59 eV up, which is the classical barrier to capture without light. Any error in HSE06's gap passes into these energies.", "A hole traps itself beside it by 0.58 eV, and in the perfect crystal by 0.47 eV, both by VASP, so the defect hardly binds it, and the energy and levels at a charge of +1 aren't counted. Whether a charge more positive than 0 is stable isn't known, since that turns on an energy that this method can't give.", "These numbers aren't settled, and are only for information. With the Fermi level at the valence-band top, the formation energy came out at 1.39 eV at a charge of +2 and 1.97 eV at +1. A localised carrier's energy is from an orbital of the distorted cell without it, and moves with its band edge from r²SCAN to HSE06. Counted from the valence-band top, the runs put the level (+2/+1) at 0.58 eV and the level (+1/0) at 0.62 eV.", "At a charge of −1, where it isn't stable, the last carriers may be the band's own, which only so small a cell holds near the defect. An electron that might trap itself beside it wasn't sought. This Mg has no valence electron left to give once the defect's charge is 0, so at +2 the further holes are on the host's atoms. Only the nearest neighbours are listed, so longer bonds may be left out. In such a compound of Mo, HSE06's gap may be too wide as well as too narrow, and the levels' depths err with it. The edges' error also passes into the formation energies of charged states, and of those with a shallow or localised carrier."]}, "run_times": {"this_property": ["Our DFT code, r²SCAN single point (10 atoms, 4×4×4 k-mesh): 5 s on 4 vCPUs (AMD EPYC).", "Our DFT code, HSE06 single point (10 atoms, 4×4×4 k-mesh): 8 s on 16 vCPUs (AMD EPYC).", "Our DFT code, r²SCAN single point with band energies (10 atoms, 5×5×5 k-mesh, bands at 4 k-points): 6 s on 4 vCPUs (Intel Xeon).", "Our DFT code, r²SCAN DFPT Γ-point phonons, permittivity and Born charges with their ground state (10 atoms, 5×5×5 k-mesh, further k-points of its own for the field's response): 22 s on 16 vCPUs (Intel Xeon).", "pydefect, finite-size charge corrections, 30 runs: 1 to 3 s each on 4 vCPUs, summing to 59 s.", "Our DFT code, r²SCAN single point, 6 runs (60 atoms, 1 k-point): from 12 s to 29 s (spin-polarised, charged cell) on 4 vCPUs (Intel Xeon), summing to 1.9 min.", "Our DFT code, r²SCAN single point with band energies (10 atoms, 5×5×5 k-mesh, bands at 16 k-points): 15 s on 4 vCPUs (Intel Xeon).", "Its runs, timed or not, include those on the perfect crystal, and any on an element, but not those behind its hull of competing phases."]}}